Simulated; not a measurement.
{"formula": "PuBrCl2", "space_group": "Cc", "property": "relaxed structure and formation energy", "method": {"name": "r²SCAN+rVV10", "program": "dft", "known_error": "On compounds of Pa to Cm in our tests, with or without rVV10, it missed over 50 measured formation enthalpies by 0.07 to 0.08 eV per atom and 147 volumes by 2.2% on average."}, "notes": ["A learned potential took the relaxation's first steps, and DFT finished it. No distortion of lower symmetry was looked for, except any that an order of spins or orbitals brings, so the crystal may be unstable against one.", "The values with spin–orbit coupling rest on a further run, with no atom moved and the spins started along c. All the others leave it out. With Pa to Cm we haven't tested the coupling's effect on the formation energy against measurement, and it can differ much between functionals and between programs.", "The hull is built from a list of measured and predicted phases of these elements, in the same method. Most of those were relaxed by a learned potential and then loosely by DFT, which in a few left the potential's cell as it was.", "In our tests the cohesive energies of Th to Cm missed by up to 1 eV per atom.", "The density takes Pu's mass number as 244.", "A label such as Cl1 counts that element's sites, in the structure's order.", "The formation energy is relative to distorted δ-Pu (not its usual form, antiferromagnetic in r²SCAN+rVV10, unlike the real metal), solid Br₂ and Cl₂ molecules.", "Our list of phases has no other structure of this formula, so none was compared.", "A partly filled 5f shell has several states in r²SCAN, and a calculation can end in one that is up to 0.1 eV per atom above the lowest, with another gap and another ranking of the magnetic orders.", "The moments on plutonium are the spins alone, without the orbital moment, which opposes the spin and is usually as large or larger. The real moments on plutonium, and their order, may be quite different, or they may vanish. With five 5f electrons plutonium's real moment is about 1 μB at most, and with six it is zero, so a larger spin here doesn't mean a larger real moment.", "Plutonium has no stable isotope, so this crystal is radioactive.", "With spin–orbit coupling a gap in r²SCAN+rVV10 is usually too narrow, so it needn't be nearer the real one than the gap without.", "r²SCAN+rVV10 can choose the wrong magnetic order, or give one to a crystal that really has none."], "values": {"formation_energy_eV_per_atom": -2.235, "energy_above_hull_meV_per_atom": 87, "cohesive_energy_eV_per_atom": 4.19, "band_gap_eV": 0.85, "gap_is_direct": false, "least_direct_gap_eV": 0.87, "density_g_per_cm3": 5.05, "volume_Å3_per_atom": 32.48, "magnetic_order": "ferromagnetic", "kind_of_order_is_decided_in_this_method": true, "net_moment_μB_per_formula_unit": 5.0, "formation_energy_with_spin_orbit_eV_per_atom": -2.203, "band_gap_with_spin_orbit_eV": 0.7, "dimensions_of_bonding": 3, "is_polar": true, "nearest_neighbours_Å": {"Pu–Cl": 2.7, "Pu–Br": 2.88}, "neighbours": {"Pu": "4 Cl at 2.70 to 2.75 Å and 2 Br at 2.88 Å [PuCl₄Br₂ octahedron, angles 82 to 100°]", "Br": "2 Pu at 2.88 Å (94° apart)", "Cl1": "2 Pu at 2.70 and 2.72 Å (176° apart)", "Cl2": "2 Pu at 2.71 and 2.75 Å (101° apart)"}, "lowest_mixture_of_other_formulas": [{"formula": "PuCl3", "space_group": "P6_3/m", "share_of_atoms": 0.667, "formation_energy_eV_per_atom": -2.514, "structure_is_from": "the Materials Project"}, {"formula": "PuBr3", "space_group": "C2/m", "share_of_atoms": 0.333, "formation_energy_eV_per_atom": -1.936, "structure_is_from": "the Materials Project"}], "energy_above_that_mixture_meV_per_atom": 87}, "structure": {"cell": {"a": 6.542, "b": 11.745, "c": 7.221, "beta": 110.51}, "sites": [["Pu", "4a", 0, 0.0917, 0], ["Br", "4a", 0.2643, 0.0815, 0.7543], ["Cl", "4a", 0.2618, 0.2492, 0.2457], ["Cl", "4a", 0.2715, 0.4237, 0.7471]], "relaxed_in": "r²SCAN+rVV10", "before_relaxation": {"source": "a calculated one from the Alexandria database", "space_group": "Cc", "cell": {"a": 7.765, "b": 11.897, "c": 7.246, "beta": 117.55}, "sites": [["Pu", "4a", 0, 0.0915, 0], ["Br", "4a", 0.2292, 0.0825, 0.7829], ["Cl", "4a", 0.2464, 0.2497, 0.2563], ["Cl", "4a", 0.2939, 0.4325, 0.7141]]}}, "notes_on_the_results": {"notes": ["Through its 2 Br and 4 Cl, Pu shares edges with 2 Pu, and corners with 2 Pu (Pu–Cl–Pu 176°).", "The band gap is indirect, from the zone-boundary point k = (0.5, 0.5, 0) to Γ. Both edges of the gap belong to the majority spin. The least direct gap within one spin lies at Γ. r²SCAN puts the filled 5f levels of plutonium too high and the empty ones too low, so the real gap may be much wider than r²SCAN's, as it was by 1.5 to 2 eV in our tests of three dioxides. Here k is in the reciprocal axes of the conventional cell."]}, "run_times": {"relaxation_and_ground_state": ["The learned potential PET-OMat, first guess at the structure, which DFT may not use (8 atoms): 8 s on 4 vCPUs (AMD EPYC).", "r²SCAN+rVV10 single point, 4 runs (8 atoms, spin-polarised): from 2.1 min (4×4×4 k-mesh, light settings) to 2.8 min (60 k-points, light settings) on 4 vCPUs (Intel Xeon), summing to 9.8 min.", "r²SCAN+rVV10 single point, 18 runs (spin-polarised): from 35 s (8 atoms, 60 k-points, light settings) to 52 min (32 atoms, 48 k-points) on 16 vCPUs, summing to 2.1 h.", "r²SCAN+rVV10 relaxation, 5 runs (spin-polarised): from 3.2 min (8 atoms, 80 k-points, 3 steps) to 61 min (32 atoms, 24 k-points, 8 steps) on 16 vCPUs (Intel Xeon), summing to 2.5 h.", "r²SCAN+rVV10 relaxation (32 atoms, 20 k-points, spin-polarised, 3 steps): 6.3 min on 32 vCPUs (AMD EPYC).", "r²SCAN+rVV10 relaxation, with its SCF unconverged, 2 runs (spin-polarised): 5.2 min (16 atoms, 40 k-points) and 9.9 min (32 atoms, 20 k-points) on 16 vCPUs (Intel Xeon).", "r²SCAN+rVV10 single point with band energies, 3 runs (8 atoms, spin-polarised): from 2.1 min (60 k-points, bands at 15 k-points) to 3.6 min (192 k-points, bands at 30 k-points) on 16 vCPUs (Intel Xeon), summing to 9.1 min.", "r²SCAN+rVV10+SOC single point with band energies, 2 runs (8 atoms, 60 k-points): 7.4 min (bands at 15 k-points) and 11 min (with a search for the band edges over many further k-points) on 16 vCPUs (Intel Xeon).", "Together these used 89 vCPU-hours."]}}